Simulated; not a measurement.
{"formula": "BaPdSb2", "space_group": "Cmcm", "property": "orbital make-up of the electronic states", "method": {"name": "r²SCAN+rVV10, with Löwdin's projections of the states", "program": "our DFT code", "known_error": "In our tests on 61 crystals, our DFT code and VASP agreed within 0.05 eV on a centre and 1 point on a share nine times in ten, but another choice of orbitals often changes a share by 10 to 60% of itself, and typically moves a centre by 0.1 eV, or by 0.3 for an early metal's d and 0.7 for a metal's p."}, "notes": ["Our DFT code projects the states on free atoms' orbitals, made orthogonal by Löwdin's method, and our own script averages over energy, so counts and shares are approximate.", "A shell's centre is the mean energy of the middle 80% of its filled states, over all its element's atoms, and its marks are the means around their 10% and 90% points. Its count includes its share of the bonds, so a formally empty shell has one too.", "Energies are from the Fermi level, and states are counted down to −12 eV, or −17 for Ba 5p, Sb 5s and Sb 5p. A shell may have gaps between its marks, so its centre is a mean and needn't be a level. Weight in a distant band can pull a mark far out, and the centre too.", "Densities of states are of both spins, and are converged to about 5%, except beside narrow peaks and in dips. Those at the Fermi level are averaged over about 0.1 eV, so beside a steep edge they take in its tail.", "The rest of the states lies in shells that aren't named, such as most elements' outer s, or in no orbital, as between the atoms. Most metals' empty p shells aren't projected on, so their neighbours' counts and shares take in part of that weight.", "The empty d shell of Ba is projected on for the shares, and not for the counts.", "The d shell of Ba is wide enough to take in part of the neighbours' states, so its weight at the Fermi level can be too high.", "These states are calculated without spin–orbit coupling, which would split Ba 5p and Sb 5p."], "structure": {"cell": {"a": 4.912, "b": 18.556, "c": 4.913}, "sites": [["Ba", "4c", 0, 0.1068, 0.25], ["Pd", "4c", 0, 0.3132, 0.25], ["Sb", "4c", 0, 0.4572, 0.25], ["Sb", "4c", 0, 0.7495, 0.25]], "relaxed_in": "r²SCAN+rVV10", "starting_structure": "a calculated one from the Materials Project"}, "values": {"filled_shells": {"Ba 5p": {"electrons_per_atom": 6.0, "centre_eV": -13.77, "lower_mark_eV": -13.9, "upper_mark_eV": -13.1}, "Pd 4d": {"electrons_per_atom": 9.4, "centre_eV": -3.42, "lower_mark_eV": -4.7, "upper_mark_eV": -1.8}, "Sb 5s": {"electrons_per_atom": 1.7, "centre_eV": -9.42, "lower_mark_eV": -11.0, "upper_mark_eV": -4.0}, "Sb 5p": {"electrons_per_atom": 3.8, "centre_eV": -2.94, "lower_mark_eV": -6.1, "upper_mark_eV": -0.7}}, "states_at_the_fermi_level_per_eV_per_atom": 0.29, "mean_states_per_eV_per_atom_in_ranges_from_the_fermi_level": {"−1.5 to 0 eV": 0.52, "−0.3 to 0 eV": 0.37, "0 to 0.3 eV": 0.28, "0 to 1.5 eV": 0.37}, "shares_at_the_fermi_level_percent": {"Sb 5p": 56, "Ba 5d": 17, "Pd 4d": 16, "Sb 5s": 5, "the rest": 6}, "states_at_the_fermi_level_per_eV_per_atom_of_its_element": {"Ba 5d": 0.2, "Pd 4d": 0.19, "Sb 5s": 0.031, "Sb 5p": 0.33}}, "ground_state": {"method": "r²SCAN+rVV10", "program": "our DFT code", "energy_above_hull_meV_per_atom": 0, "magnetic_order": "none"}, "notes_on_the_results": {"notes": ["Within 1.5 eV of the Fermi level the density of states, per eV and atom and averaged over about 0.1 eV, is highest (0.73) at −1.40 eV. Within 1.5 eV of the Fermi level it is lowest (0.24) at +0.05 eV."]}, "run_times": {"this_property": ["Our DFT code, r²SCAN+rVV10 single point with density of states, 2 runs (8 atoms, 448 k-points, 14×14×14 k-mesh for the density of states): 26 to 36 s each on 16 vCPUs (AMD EPYC).", "Of these, the runs added for the analysis of the shells used 6.9 vCPU-minutes.", "Of these, the runs added for the analysis of the Fermi level used 9.6 vCPU-minutes."]}}